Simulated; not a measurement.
{"formula": "RbAgH2", "space_group": "I-42d", "property": "refractive index and optical absorption", "method": {"name": "r²SCAN by independent particles, moved to HSE06's gap, without excitons, local fields, phonons or spin–orbit coupling", "program": "dft", "known_error": "In our tests on 54 crystals with direct gaps over 1.2 eV, it missed the refractive index measured below the gap by 3% on average, while Abbe numbers were about a quarter too high, and absorption near the edge was often only half the measured."}, "notes": ["The onsets share the error of HSE06's gap. In our tests on 80 compounds of Cu or Ag, HSE06 missed the measured gap by 0.35 eV on average, and was usually too narrow.", "The remaining notes are on the crystal's structure and ground state.", "The gap in r²SCAN is typically 20 to 30% too narrow, by our tests."], "structure": {"cell": {"a": 5.876, "c": 8.097}, "sites": [["Rb", "4a", 0, 0, 0], ["Ag", "4b", 0, 0, 0.5], ["H", "8d", 0.4144, 0.25, 0.125]], "relaxed_in": "r²SCAN", "starting_structure": "a calculated one from the Alexandria database"}, "values": {"refractive_index_at_long_wavelengths": 2.07, "electronic_permittivity": 4.28, "refractive_index_at_589_nm": 2.17, "refractive_index_at_589_nm_by_polarisation": {"across c": 2.18, "along c": 2.17}, "birefringence_at_long_wavelengths": 0.011, "birefringence_at_589_nm": 0.01, "abbe_number": 14, "onset_of_direct_absorption_at_1_per_μm_eV": 3.8, "onset_above_band_gap_eV": 0.43, "onset_of_direct_absorption_at_10_per_μm_eV": 4.16, "direct_absorption_at_589_nm_per_μm": 0, "efficiency_of_an_ideal_solar_cell_0.5_μm_thick_by_direct_absorption_percent": 0.3}, "ground_state": {"method": "r²SCAN", "program": "dft", "energy_above_hull_meV_per_atom": 15, "magnetic_order": "none"}, "notes_on_the_results": {"notes": ["Every transition is moved up by 0.88 eV, which makes the least direct gap 3.72 eV, as in HSE06. The band gap in HSE06 is 3.37 eV, and without phonons nothing is absorbed between the two.", "The transition across r²SCAN's least direct gap, at Γ, is allowed: its Kane energy 2|p|²/m is 2.16 eV, as a mean over polarisations (0.00 across c and 6.5 along c).", "Some polarisation reaches 1 per μm at 3.73 eV, and at 4.01 eV all of them do, a spread of 0.28 eV. By axis, it is first reached at 4.01 eV across c and 3.73 eV along c.", "Up to 11 eV, the mean ε₂, smoothed by 0.1 eV, has a peak of 8.5 at 4.8 eV."]}, "run_times": {"this_property": ["HSE06 single point with band energies (8 atoms, 75 k-points, bands at 5 k-points): 7 s on 16 vCPUs (AMD EPYC).", "r²SCAN single point with independent-particle optics (8 atoms, 5×5×5 k-mesh, 59 bands, k·p interpolation between the k-points): 26 s on 4 vCPUs (AMD EPYC).", "r²SCAN single point with independent-particle optics (8 atoms, 5×5×5 k-mesh, 1 k-point for the optics, 15 empty bands): 8 s on 4 vCPUs (AMD EPYC).", "Together these used 4.1 vCPU-minutes."]}}